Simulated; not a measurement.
{"material": "CuPd(110) on CoSi₂(110) (fluorite structure)", "family": "metal films on ceramics with which they would react", "design": {"metal": "CuPd(110)", "substrate": "CoSi2(110)"}, "interface": "CuPd(110) on CoSi₂(110) (fluorite structure)", "metal_structure": "caesium chloride", "model": "A clean film on a clean face, at 0 K. It is strained to a common cell with at least six of its atoms to a layer, and never to a smaller one or a multiple of that, even where the two lattices match, so it usually meets the face at many different sites. The work of adhesion is the work to part them, or twice the metal's surface energy if that is less. The contact angle follows from it by the Young–Dupré equation.", "method": "r²SCAN+rVV10 with PAW at 450 eV, in the DFT code. The learned potential PET-MAD searched for the face's reconstruction and the film's placing, and DFT relaxed the lowest that it found, with the ceramic's lower half held and the film's outer layers rigid. There is no dipole correction. Each material's crystal and surface energy, and an insulator's band edges, were calculated once beforehand, and aren't among this design's timed runs.", "check_against_measurements": {"summary": "This method failed its check. On 45 pairs that would react, changes in the work of adhesion were 1.3 J/m² from those of liquid drops, mostly read at second hand, where 0.45 was allowed and predicting none gives 0.94. Under half of the large changes had the right sign. The drops' works were divided by 0.78, for temperature. A real drop lies on the products of its reaction, while this film lies on the unreacted crystal. The angle was not scored, and the height and any barrier are unchecked.", "properties": {}}, "known_limit": "The work to part is the strained film's, while the metal's surface energy is the unstrained one. The contact angle, the cap on the work of adhesion and any interface energy therefore mix the two, and may be biased where the strain changes the film's area by over 5%, as it does in this cell. The size of that bias wasn't calculated.", "warnings": ["The film is perfectly ordered, and none of its elements is let gather at a face. Its contact angle is only formal."], "work_of_adhesion_J_per_m2": 3.9, "work_to_part_J_per_m2": 3.94, "work_to_part_before_sides_relax_J_per_m2": 4.01, "work_to_part_by_PET_MAD_J_per_m2": 3.24, "given_back_as_sides_relax_J_per_m2": {"film": 0.05, "ceramic": 0.02}, "contact_angle_degrees": 0, "metal_surface_energy_J_per_m2": 1.95, "ceramic_surface_energy_mean_of_both_faces_J_per_m2": 2.19, "first_layer_above_highest_ceramic_atom_angstrom": 1.99, "first_layer_to_nearest_ceramic_atom": {"Cu–Si": {"least_angstrom": 2.38, "mean_angstrom": 2.42, "film_atoms": 3, "film_atoms_near_the_least": 3, "near_means_within_angstrom": 0.35}, "Cu–Co": {"least_angstrom": 2.4, "mean_angstrom": 2.86, "film_atoms": 3, "film_atoms_near_the_least": 2, "near_means_within_angstrom": 0.35}, "Pd–Si": {"least_angstrom": 2.38, "mean_angstrom": 2.39, "film_atoms": 3, "film_atoms_near_the_least": 3, "near_means_within_angstrom": 0.35}, "Pd–Co": {"least_angstrom": 2.65, "mean_angstrom": 2.67, "film_atoms": 3, "film_atoms_near_the_least": 3, "near_means_within_angstrom": 0.35}}, "in_the_top_angstrom_of_a_cell_of_the_bare_face": "1 Co and 2 Si", "area_angstrom2": 39.8, "film_principal_strains": [0.0332, 0.0332], "angle_as_laid_between_film_shortest_in_plane_bond_and_face_shortest_repeat_degrees": 19.5, "k_mesh": [5, 4, 1], "crystals": ["CoSi₂ is indexed in Fm-3m, with a = 5.308 Å, as DFT relaxed it. It started from the Crystallography Open Database's entry 1008148, which PET-MAD relaxed first.", "CuPd is indexed in Pm-3m, with a = 2.966 Å, as DFT relaxed it. It started from the Crystallography Open Database's entry 9008813, which PET-MAD relaxed first."], "structure_relaxed_by_PET_MAD": {"cell_angstrom": [[0.0, 5.308, 0.0], [-7.506, 0.0, 0.0], [0.0, 0.0, 26.775]], "elements": ["Si", "Si", "Si", "Si", "Co", "Co", "Si", "Si", "Si", "Si", "Co", "Co", "Si", "Si", "Si", "Si", "Co", "Co", "Si", "Si", "Si", "Si", "Co", "Co", "Si", "Si", "Si", "Si", "Co", "Co", "Pd", "Pd", "Pd", "Cu", "Cu", "Cu", "Pd", "Pd", "Pd", "Cu", "Cu", "Cu", "Pd", "Pd", "Pd", "Cu", "Cu", "Cu", "Pd", "Pd", "Pd", "Cu", "Cu", "Cu"], "positions_angstrom": [[-1.87, 3.995, 5.572], [-5.623, 3.995, 5.572], [-1.87, 1.321, 5.571], [-5.623, 1.321, 5.571], [-3.746, 0.004, 5.5], [-7.499, 0.004, 5.5], [-3.749, 1.316, 7.375], [-7.502, 1.316, 7.375], [-3.749, 3.996, 7.374], [-7.502, 3.996, 7.374], [-1.873, 2.656, 7.408], [-5.626, 2.656, 7.408], [-1.876, 3.981, 9.267], [-5.63, 3.981, 9.267], [-1.876, 1.327, 9.267], [-5.63, 1.327, 9.267], [-3.753, 0.0, 9.267], [0.0, 0.0, 9.267], [-3.752, 1.316, 11.152], [-7.508, 1.306, 11.167], [-3.756, 4.0, 11.168], [-7.515, 3.991, 11.152], [-1.882, 2.653, 11.175], [-5.634, 2.654, 11.133], [-1.901, 4.0, 13.005], [-5.641, 3.934, 12.981], [-1.86, 1.294, 12.993], [-5.625, 1.375, 12.98], [-3.797, 0.014, 13.028], [-7.473, -0.017, 13.024], [-8.113, 3.59, 14.992], [-13.143, 5.317, 15.007], [-10.647, 1.764, 14.966], [-10.614, 4.352, 15.111], [-8.143, 6.295, 15.106], [-13.131, 2.657, 15.02], [-9.467, 5.436, 17.141], [-6.943, 1.917, 17.133], [-11.983, 3.657, 17.13], [-9.467, 2.782, 17.081], [-6.973, 4.58, 17.118], [-11.966, 6.321, 17.105], [-8.196, 3.646, 19.177], [-13.2, 5.415, 19.177], [-10.698, 1.877, 19.177], [-10.698, 4.531, 19.177], [-8.196, 6.3, 19.177], [-13.2, 2.762, 19.177], [-9.447, 5.415, 21.275], [-6.945, 1.877, 21.275], [-11.949, 3.646, 21.275], [-9.447, 2.762, 21.275], [-6.945, 4.531, 21.275], [-11.949, 6.3, 21.275]]}, "structure_relaxed_by_DFT": {"cell_angstrom": [[0.0, 5.308, 0.0], [-7.506, 0.0, 0.0], [0.0, 0.0, 26.775]], "elements": ["Si", "Si", "Si", "Si", "Co", "Co", "Si", "Si", "Si", "Si", "Co", "Co", "Si", "Si", "Si", "Si", "Co", "Co", "Si", "Si", "Si", "Si", "Co", "Co", "Si", "Si", "Si", "Si", "Co", "Co", "Pd", "Pd", "Pd", "Cu", "Cu", "Cu", "Pd", "Pd", "Pd", "Cu", "Cu", "Cu", "Pd", "Pd", "Pd", "Cu", "Cu", "Cu", "Pd", "Pd", "Pd", "Cu", "Cu", "Cu"], "positions_angstrom": [[-1.87, 3.995, 5.572], [-5.623, 3.995, 5.572], [-1.87, 1.321, 5.571], [-5.623, 1.321, 5.571], [-3.746, 0.004, 5.5], [-7.499, 0.004, 5.5], [-3.749, 1.316, 7.375], [-7.502, 1.316, 7.375], [-3.749, 3.996, 7.374], [-7.502, 3.996, 7.374], [-1.873, 2.656, 7.408], [-5.626, 2.656, 7.408], [-1.876, 3.981, 9.267], [-5.63, 3.981, 9.267], [-1.876, 1.327, 9.267], [-5.63, 1.327, 9.267], [-3.753, 0.0, 9.267], [0.0, 0.0, 9.267], [-3.754, 1.314, 11.132], [-7.499, 1.314, 11.144], [-3.756, 3.997, 11.147], [-7.5, 3.996, 11.13], [-1.874, 2.655, 11.174], [-5.627, 2.656, 11.135], [-1.901, 4.01, 12.972], [-5.633, 3.93, 12.982], [-1.845, 1.304, 12.977], [-5.618, 1.382, 12.979], [-3.78, 0.015, 13.007], [-7.471, -0.01, 13.0], [-8.111, 3.574, 14.917], [-13.137, 5.314, 14.977], [-10.656, 1.74, 14.918], [-10.612, 4.32, 15.08], [-8.148, 6.294, 15.078], [-13.132, 2.656, 14.99], [-9.446, 5.396, 17.063], [-6.918, 1.886, 17.066], [-11.962, 3.608, 17.067], [-9.437, 2.739, 17.009], [-6.952, 4.535, 17.044], [-11.937, 6.27, 17.046], [-8.207, 3.655, 19.083], [-13.211, 5.424, 19.083], [-10.709, 1.886, 19.083], [-10.709, 4.54, 19.083], [-8.207, 6.309, 19.083], [-13.211, 2.771, 19.083], [-9.458, 5.424, 21.18], [-6.956, 1.886, 21.18], [-11.96, 3.655, 21.18], [-9.458, 2.771, 21.181], [-6.956, 4.54, 21.181], [-11.96, 6.309, 21.181]]}, "work_of_adhesion_is_capped": "The calculated work to part is larger than the metal's own work of cohesion, so the work of adhesion is the latter. The work to part is the interface's, and a margin of under about 0.1 J/m² doesn't settle which would break first.", "notes_on_the_results": {"warnings": ["By PET-MAD's energies of known phases, these two would react, by 0.19 eV an atom. This is their contact before any new phase has grown."]}, "run_times": ["search of a film's placings with PET-MAD (54 atoms): 70 s on 16 vCPUs (AMD EPYC).", "r²SCAN+rVV10 relaxation of a slab, 5 runs (24 to 54 atoms): 80 to 117 s each on 16 vCPUs (Intel Xeon)."]}